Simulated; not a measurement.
{"formula": "Y5ScCu4", "space_group": "P4/mmm", "property": "relaxed structure and formation energy", "method": {"name": "r²SCAN", "program": "dft", "known_error": "On alloys and other crystals with few anions or none in our tests, it missed measured formation enthalpies by 0.05 eV per atom and volumes by 1.5% on average. Its competing phases and elements may have used any of our builds. Put on one zero, their energies agreed within 0.13 meV per atom in nine of ten, but about one magnetic run in fifty ended in another state."}, "notes": ["A learned potential took the relaxation's first steps, and DFT finished it. No distortion of lower symmetry was looked for, except any that an order of spins or orbitals brings, so the crystal may be unstable against one.", "The hull is built from a list of measured and predicted phases of these elements, in the same method. Most of those were relaxed by a learned potential and then loosely by DFT, which in a few left the potential's cell as it was.", "In our tests the cohesive energies of 22 transition metals missed by 0.4 eV per atom on average, and a compound carries its elements' errors in proportion.", "The states at the Fermi level are averaged over about 0.1 eV.", "A label such as Y1 counts that element's sites, in the structure's order.", "The formation energy is relative to hcp Y (ferromagnetic in r²SCAN, unlike the real metal; the moments lower that metal by about 40 meV per Y atom), hcp Sc (ferromagnetic in r²SCAN, unlike the real metal; the moments lower that metal by about 40 meV per Sc atom) and fcc Cu.", "Our list of phases has no other structure of this formula, so none was compared.", "r²SCAN can give a metal moments that are too large, or that the real one lacks, and can choose the wrong order."], "caution": "Some of these results are doubtful; see the notes after them.", "structure": {"cell": {"a": 3.462, "c": 18.822}, "sites": [["Y", "1a", 0, 0, 0], ["Y", "2g", 0, 0, 0.1843], ["Y", "2g", 0, 0, 0.3677], ["Sc", "1d", 0.5, 0.5, 0.5], ["Cu", "2h", 0.5, 0.5, 0.0912], ["Cu", "2h", 0.5, 0.5, 0.278]], "relaxed_in": "r²SCAN", "before_relaxation": {"source": "a calculated one from the Alexandria database", "space_group": "P4/mmm", "cell": {"a": 3.472, "c": 18.771}, "sites": [["Y", "1a", 0, 0, 0], ["Y", "2g", 0, 0, 0.187], ["Y", "2g", 0, 0, 0.3728], ["Sc", "1d", 0.5, 0.5, 0.5], ["Cu", "2h", 0.5, 0.5, 0.0927], ["Cu", "2h", 0.5, 0.5, 0.2802]]}}, "values": {"formation_energy_eV_per_atom": -0.157, "energy_above_hull_meV_per_atom": 43, "cohesive_energy_eV_per_atom": 4.18, "band_gap_eV": 0.0, "states_at_fermi_level_per_eV_per_atom": 0.64, "unenhanced_sommerfeld_coefficient_mJ_per_K2_per_mol_of_atoms": 1.51, "density_g_per_cm3": 5.47, "volume_Å3_per_atom": 22.56, "magnetic_order": "antiferromagnetic", "kind_of_order_is_decided_in_this_method": false, "net_moment_μB_per_formula_unit": 0.0, "dimensions_of_bonding": 3, "is_polar": false, "nearest_neighbours_Å": {"Y–Cu": 2.97, "Sc–Sc": 3.46}, "neighbours": {"Y1": "8 Cu at 2.99 Å and 6 Y (4 at 3.46 and 2 at 3.47 Å)", "Y2": "8 Cu (4 at 3.01 and 4 at 3.02 Å) and 6 Y (1 at 3.45, 4 at 3.46 and 1 at 3.47 Å)", "Y3": "4 Cu at 2.97 Å, 5 Y (1 at 3.45 and 4 at 3.46 Å) and 4 Sc at 3.49 Å", "Sc": "4 Sc at 3.46 Å and 8 Y at 3.49 Å [cuboctahedron]", "Cu1": "8 Y (4 at 2.99 and 4 at 3.01 Å) and 6 Cu (1 at 3.43, 4 at 3.46 and 1 at 3.52 Å)", "Cu2": "8 Y (4 at 2.97 and 4 at 3.02 Å) and 5 Cu (4 at 3.46 and 1 at 3.52 Å)"}, "lowest_mixture_of_other_formulas": [{"formula": "YCu", "space_group": "Pnma", "share_of_atoms": 0.7, "formation_energy_eV_per_atom": -0.242, "structure_is_from": "the Materials Project"}, {"formula": "Sc2Cu", "space_group": "Pnma", "share_of_atoms": 0.15, "formation_energy_eV_per_atom": -0.205, "structure_is_by_analogy": true}, {"formula": "Y", "share_of_atoms": 0.15}], "energy_above_that_mixture_meV_per_atom": 43}, "notes_on_the_results": {"notes": ["The magnetic order is undecided, since the lowest states are too close to rank with confidence."]}, "run_times": {"relaxation_and_ground_state": ["The learned potential PET-MAD, first guess at the structure, which DFT may not use (10 atoms): 12 s on 4 vCPUs (AMD EPYC).", "r²SCAN single point, 7 runs (10 atoms): from 12 s (144 k-points, light settings) to 31 s (196 k-points, spin-polarised, light settings) on 4 vCPUs (AMD EPYC), summing to 2.8 min.", "r²SCAN single point, 8 runs (spin-polarised): from 12 s (10 atoms, 392 k-points, light settings) to 60 s (40 atoms, 50 k-points, light settings) on 16 vCPUs (AMD EPYC), summing to 4.3 min.", "r²SCAN relaxation, 2 runs (spin-polarised, 4 steps): 19 s (10 atoms, 162 k-points) and 72 s (20 atoms, 196 k-points) on 16 vCPUs (AMD EPYC).", "r²SCAN single point (20 atoms, 72 k-points, spin-polarised, light settings): 66 s on 4 vCPUs (AMD EPYC).", "r²SCAN single point (20 atoms, 81 k-points, spin-polarised, light settings): 23 s on 16 vCPUs (AMD EPYC).", "r²SCAN single point with band energies (20 atoms, 196 k-points, bands at 86 k-points, spin-polarised): 81 s on 16 vCPUs (AMD EPYC).", "Together these used 2.3 vCPU-hours."]}}